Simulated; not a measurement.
{"formula": "Ca5Si2Bi", "space_group": "I4/mcm", "property": "magnetic moments under pressure", "method": {"name": "r²SCAN, from cells of slightly less and more volume with the shape and atoms relaxed, at 0 K", "program": "dft", "known_error": "In our tests of r²SCAN on three strongly magnetic metals, the net moment's fall with pressure was within 12% of the measured one in two of them, but three times too small in YFe₂, and in 29 crystals whose d ln m/d ln V was 1 or more, another meta-GGA found no magnetic order in half, and typically differed by a factor of two in the rest."}, "notes": ["The values leave out spin–orbit coupling."], "caution": "The crystal's structure or ground state is in some doubt; see the notes after the results.", "structure": {"cell": {"a": 7.811, "c": 14.899}, "sites": [["Ca", "4c", 0, 0, 0], ["Ca", "16l", 0.1698, 0.6698, 0.1381], ["Si", "8h", 0.3859, 0.8859, 0], ["Bi", "4a", 0, 0, 0.25]], "relaxed_in": "r²SCAN", "starting_structure": "a calculated one from the Alexandria database"}, "values": {"log_moment_slope_with_log_volume": -0.31, "hydrostatic_bulk_modulus_GPa": 41.4}, "ground_state": {"method": "r²SCAN", "program": "dft", "energy_above_hull_meV_per_atom": 0, "magnetic_order": "ferromagnetic", "kind_of_order_is_decided_in_this_method": false}, "notes_on_the_results": {"notes": ["With 2% less and more volume (steps of 0.02 in ln V), and the shape and atoms relaxed, in the same magnetic order, the pressure changes by +0.86 and −0.79 GPa, which is a bulk modulus of 41.4 GPa. Each 1% of volume changes a by 0.28% and c by 0.43%.", "The integral of the spin density's size, which is 0.12 μB per atom, changes by +0.64% when squeezed and by −0.59% when stretched, so d ln m/d ln V is −0.31. The net moment changes by +0.006 and −0.006 μB per formula unit.", "The remaining notes are on the crystal's structure and ground state.", "The magnetic order is undecided, since a rougher run with opposed spins, which are slight within the atomic spheres, ended near or below parallel spins and wasn't followed up. DFT often gives a metal weak moments that the real one lacks, so this one's may not be real."]}, "run_times": {"this_property": ["r²SCAN relaxation in a fixed cell, 5 runs (16 atoms, 200 k-points, spin-polarised): from 15 s (1 step) to 34 s (4 steps) on 16 vCPUs (AMD EPYC), summing to 2.1 min."]}}